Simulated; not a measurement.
{"formula": "MnFe2O4", "space_group": "Fd-3m", "property": "dielectric response", "method": {"name": "r²SCAN+U (U = 1.7 eV on Mn and 2.5 eV on Fe) finite displacements for the vibrations and the Born charges, by forces and Berry phases, and HSE06 perturbation theory for the electronic permittivity, at 0 K, in its magnetic order", "program": "dft", "known_error": "In our tests of this method on magnetic insulators in which HSE06 gave a value, most of them with a U, the electronic permittivity was typically 5% from the measured one (12 crystals, whose mean errors reached 10%), and the static one typically 7% (15, many measured at room temperature, whose mean errors reached 21%)."}, "notes": ["Perturbation theory here doesn't take r²SCAN with spin, so the electronic permittivity is HSE06's, on the same structure.", "The indices and the reflectance, at normal incidence, hold well below the gap and above the vibrations, and the polarisability is by Clausius and Mossotti's relation.", "Tensors have x along a and y in the plane of a and b, and a Born tensor is that of the atom at its site's listed position, with a row for each direction of the field.", "The listed frequencies are harmonic, at Γ and transverse, with each degenerate set given once. Stability away from Γ wasn't calculated.", "The remaining notes are on the crystal's structure and ground state.", "In our tests on oxides, the gap in r²SCAN with a U missed measured ones by 0.5 eV on average, and was about as often too wide as too narrow.", "r²SCAN+U can choose the wrong magnetic order, or give one to a crystal that really has none."], "caution": "Some of these results are doubtful; see the notes after them.", "structure": {"origin_choice": 2, "cell": {"a": 8.533}, "sites": [["Mn", "8a", 0.125, 0.125, 0.125], ["Fe", "16d", 0.5, 0.5, 0.5], ["O", "32e", 0.2613, 0.2613, 0.2613]], "relaxed_in": "r²SCAN+U (U = 1.7 eV on Mn and 2.5 eV on Fe)", "starting_structure": "a calculated one from the Materials Project"}, "values": {"static_permittivity": 16.5, "electronic_permittivity": 5.33, "ionic_permittivity": 11.2, "refractive_index": 2.31, "principal_refractive_indices": [2.308, 2.308, 2.308], "birefringence": 0.0, "reflectance_below_the_gap": 0.156, "electronic_polarisability_Å3_per_formula_unit": 10.9, "static_permittivity_tensor": [[16.5, 0, 0], [0, 16.5, 0], [0, 0, 16.5]], "electronic_permittivity_tensor": [[5.33, 0, 0], [0, 5.33, 0], [0, 0, 5.33]], "born_charges_e": [{"site": "Mn", "mean": 2.23}, {"site": "Fe", "mean": 3.5, "tensor": [[3.5, 0.72, 0.72], [0.72, 3.5, 0.72], [0.72, 0.72, 3.5]]}, {"site": "O", "mean": -2.31, "tensor": [[-2.31, 0.05, 0.05], [0.05, -2.31, 0.05], [0.05, 0.05, -2.31]]}], "infrared_active_frequencies_cm-1": [179, 304, 356, 523], "permittivity_that_each_adds": [0.05, 9.02, 1.42, 0.68], "other_optical_frequencies_cm-1": [128, 192, 213, 315, 346, 349, 412, 459, 464, 561, 614, 633], "highest_polar_longitudinal_frequency_cm-1": 618}, "measured": ["Measured on MnFe2O4 (Fd-3m): highest zone-centre phonon 609 cm⁻¹ (nanostructure, 6 nm, Raman).", "Measured: refractive index 2.3 (jacobsite, at 589 nm).", "Measured: static permittivity 9.3 (polycrystal, 298 K).", "Measured: static permittivity 15 (jacobsite, mineral, radio to microwave frequency)."], "ground_state": {"method": "r²SCAN+U", "program": "dft", "energy_above_hull_meV_per_atom": 0, "magnetic_order": "ferrimagnetic"}, "notes_on_the_results": {"notes": ["Of the 11.2 that the ions add to the mean permittivity, 9.02 comes from the vibration at 304 cm⁻¹ (kinetic energy 50% O, 37% Fe and 13% Mn) and 1.42 from that at 356 cm⁻¹ (62% Fe, 27% O and 12% Mn). The polar vibrations' mean frequency, weighted by what each adds and taken over inverse squares, is 317 cm⁻¹.", "The lowest optical vibration's kinetic energy is 92% Fe, and the highest one's 100% O.", "Where the gap without exact exchange is narrow or closed, as it is here, HSE06's electronic permittivity can be far off.", "The structure's symmetry forbids piezoelectricity.", "For comparison, the crystal was relaxed again and calculated wholly in PBEsol, with a U of 3.5 eV on Fe and 3.9 eV on Mn. Its volume there is 0.2% smaller. That gives a mean electronic permittivity of 6.67 and a static one of 19.4, with the lowest vibration at 118 cm⁻¹. That relaxation, and any run in PBEsol with phonons or Berry phases, count in this record's times, but not in its values."]}, "run_times": {"this_property": ["r²SCAN+U finite-difference Γ-point phonons with their ground state (14 atoms, 5×5×5 k-mesh, spin-polarised): 62 s on 16 vCPUs (AMD EPYC).", "r²SCAN+U single point with Berry-phase polarisation, 2 runs (14 atoms, 6×6×6 k-mesh, spin-polarised): 52 s to 2.0 min each on 4 vCPUs (AMD EPYC).", "r²SCAN+U single point with Berry-phase polarisation, 3 runs (14 atoms, 6×6×6 k-mesh, spin-polarised): 59 to 65 s each on 16 vCPUs (AMD EPYC), summing to 3.1 min.", "HSE06 single point (14 atoms, 4×4×4 k-mesh, spin-polarised): 28 s on 16 vCPUs (AMD EPYC).", "HSE06 DFPT permittivity and Born charges with their ground state (14 atoms, 4×4×4 k-mesh, 6×6×6 k-mesh for the field's response in a reduced basis, 2×2×2 k-mesh for the exact exchange in that response, spin-polarised): 7.7 min on 32 vCPUs (AMD EPYC).", "PBEsol+U single point, 2 runs (14 atoms, spin-polarised): 7 s (4×4×4 k-mesh) and 8 s (6×6×6 k-mesh) on 4 vCPUs (AMD EPYC).", "PBEsol+U relaxation (14 atoms, 5×5×5 k-mesh, spin-polarised, 4 steps): 11 s on 4 vCPUs (AMD EPYC).", "PBEsol+U single point with band energies, 2 runs (14 atoms, 6×6×6 k-mesh, spin-polarised): 7 s (bands at 2 k-points) and 14 s (bands at 47 k-points) on 4 vCPUs (AMD EPYC).", "PBEsol+U DFPT Γ-point phonons, permittivity and Born charges with their ground state (14 atoms, 5×5×5 k-mesh, 8×8×8 k-mesh for the field's response in a reduced basis, spin-polarised): 4.2 min on 16 vCPUs (AMD EPYC).", "Together these used 6.7 vCPU-hours."]}}